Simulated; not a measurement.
{"formula": "CoSe2", "space_group": "Pa-3", "property": "sound speeds, the Debye temperature, and rough estimates of the thermal conductivity", "method": {"name": "Christoffel's equation for sound, starting from the crystal as relaxed in PBE", "program": "dft", "run_in": "PBE", "by_quantity": ["Debye temperature, longitudinal speed of sound, transverse speed of sound: PBE, from the elastic constants"], "in_general": "The elastic constants, from strained cells in the ground state's own method, give the speeds and the Debye temperature. Cahill's model gives the conductivity of a glass, and Slack's formula a rough one for the crystal, with no scattering calculated and the anharmonicity guessed from Poisson's ratio. In our test on 51 measured crystals, with r²SCAN's elastic constants, Slack's was typically off by a factor of 2.6, either way. The ground state's own program gives the stresses. Our own scripts fit the elastic constants to them, and apply the published formulas.", "caveats": ["The ground state's runs didn't search the filling of the open d or f shell, so a state of lower energy, perhaps with a gap, may have been missed."]}, "structure": {"cell": {"a": 5.851}, "sites": [["Co", "4a", 0, 0, 0], ["Se", "8c", 0.3746, 0.3746, 0.3746]], "relaxed_in": "PBE", "starting_structure": "a measured one from the Crystallography Open Database"}, "values": {"longitudinal_sound_speed_of_a_polycrystal_in_km/s": 5.08, "shear_sound_speed_of_a_polycrystal_in_km/s": 2.99, "Debye_mean_of_the_sound_speeds_in_km/s": 3.31, "highest_sound_speed_in_any_direction_in_km/s": 5.23, "lowest_sound_speed_in_any_direction_in_km/s": 2.87, "acoustic_impedance_of_a_polycrystal_in_MRayl": 36.5, "Debye_temperature_from_the_elastic_constants_in_K": 386, "least_lattice_thermal_conductivity_at_300_K_by_Cahill's_model_in_W/(m_K)": 0.85, "lattice_thermal_conductivity_at_300_K_by_Slack's_formula_in_W/(m_K)": null}, "notes_on_the_results": {"notes": ["Sound, from the elastic constants by the DFT code's PBE: in a polycrystal 5.08 km/s lengthwise and 2.99 in shear, from a bulk modulus of 99.7 GPa, a shear modulus of 64.3 GPa and a density of 7.19 g/cm³. Its acoustic impedance is 36.5 MRayl.", "The three waves' speeds in km/s are 5.23, 2.87 and 2.87 along a. Over all directions they range from 2.87 to 5.23.", "Debye temperature: 386 K, from a mean speed of 3.31 km/s, which is over the single crystal's directions and weights the slowest waves most.", "Cahill's model gives 0.85 W/(m K) at 300 K for the conductivity that its lattice would have as a glass, which is roughly the least that it could have.", "In PBE it is a metal, whose electrons carry and scatter heat, so Slack's estimate is left out."]}, "run_times": {"this_calculation": ["PBE relaxation in a fixed cell for the elastic constants, 3 runs (12 atoms, 12×12×12 k-mesh, spin-polarised): from 81 s (3 steps) to 14 min (4 steps) on 16 vCPUs (Intel Xeon), summing to 26 min."]}}